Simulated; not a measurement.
{"formula": "Bi2O2(SeO3)", "space_group": "Aem2", "property": "point defect", "of": {"defect": "interstitial Bi"}, "method": {"name": "r²SCAN+rVV10 supercell at one k-point, searched from several starting structures in PBEsol, corrected for its size, and set against HSE06's band edges", "program": "VASP 6.6.1, with our DFT code for the band edges and the permittivity, and pydefect 0.10.1 for the correction", "known_error": "This sort of defect wasn't checked systematically, but donors' levels deeper than 0.1 eV were 0.4 eV from measured ones on average, and anion vacancies' 0.6 eV; formation energies were 0.5 eV off for Schottky and Frenkel pairs, nearly all in halides, and a like calculation of neutral oxygen vacancies was 0.8 eV off."}, "notes": ["Charges from +3 to −3 were calculated, in a supercell of 96 atoms whose images lie 11.3 Å apart. There, at one mean-value k-point, away from Γ, VASP relaxed 23 defect structures with PBEsol, and then, with r²SCAN+rVV10, the best at each charge that the defect held. A relaxation stops, often at its first step in the second functional, once it is predicted to gain under 4 meV more in the first or 8 meV in the second, and that gain is counted. One that runs out of steps may have up to 50 meV left. The size correction (after Kumagai and Oba) uses a static permittivity taken as 14 to 117 by axis. In our DFT code's perturbation theory with r²SCAN a polar vibration is too near zero in frequency to fix the permittivity, and that vibration is taken as real and very soft.", "Each charge's spin was chosen in PBEsol, at a k-point that splits degenerate levels, so a higher one may be the true one. Only its likeliest places were calculated, so a lower one may have been missed. Only the nearest neighbours are listed, so longer bonds may be left out.", "The remaining notes are on the crystal's structure and ground state.", "Without spin–orbit coupling, a wide gap in r²SCAN+rVV10 of an oxide of Bi is typically within about 10% of the measured edge of absorption.", "With spin–orbit coupling a gap in r²SCAN+rVV10 is usually too narrow, so it needn't be nearer the real one than the gap without."], "caution": "Some of these results are doubtful; see the notes after them.", "structure": {"cell": {"a": 11.324, "b": 16.244, "c": 5.475}, "sites": [["Bi", "4c", 0.1193, 0.25, 0], ["Bi", "4c", 0.379, 0.25, 0.4682], ["Bi", "8d", 0.1113, 0.0851, 0.4653], ["Se", "8d", 0.3599, 0.0852, 0.9533], ["O", "4a", 0, 0, 0.2499], ["O", "4c", 0.2045, 0.25, 0.3635], ["O", "8d", 0.0109, 0.1625, 0.1958], ["O", "8d", 0.2301, 0.0548, 0.0796], ["O", "8d", 0.3029, 0.1565, 0.7525], ["O", "8d", 0.4221, 0.1452, 0.1732]], "relaxed_in": "r²SCAN+rVV10", "starting_structure": "a measured one from the Crystallography Open Database"}, "values": {"stable_charges": null, "transition_levels": null, "formation_energy_with_fermi_level_at_valence_band_top_eV": null, "formation_energy_with_fermi_level_in_mid_gap_eV": null}, "ground_state": {"method": "r²SCAN+rVV10", "program": "our DFT code", "energy_above_hull_meV_per_atom": 0, "magnetic_order": "none"}, "notes_on_the_results": {"notes": ["The band edges are HSE06's, by our DFT code, 4.1 eV apart. Aligned by the mean electrostatic potential, HSE06's valence-band top lies 0.46 eV below r²SCAN+rVV10's, and its conduction-band bottom 0.30 eV above r²SCAN+rVV10's, whose gap is 3.30 eV with the supercell's settings. These values leave out spin–orbit coupling, which narrows the ground state's gap by 0.34 eV. Unless it is said below, a deep level stays put while those edges move, so its depth changes by that edge's shift.", "The defect's levels aren't settled, since at a charge of 0 the whole cell rearranged. Started from the same rearrangement, the perfect supercell gains nothing that matters in PBEsol, so the rearrangement is the defect's own, and reaches too far for this cell.", "The study goes on without counting those runs of the defect, so none of the numbers below is settled. As the Fermi level rises through the gap, the defect's charge goes from +3 to +2, then +1, then −3. (+3/+2) lies 1.38 eV above the valence-band top and 2.68 eV below the conduction-band bottom. (+2/+1) lies 1.54 eV above the valence-band top and 2.52 eV below the conduction-band bottom. (+1/−3) isn't settled: at a charge of 0, a state that holds its electron may be missing. Whatever that state's energy, the charges +1 and −1 cross 3.24 eV above the valence-band top and 0.82 eV below the conduction-band bottom, so the donor level is at least that deep. The charge of −3 may not be stable at all, since the state at a charge of 0 may lie lower.", "At a charge of +3, it has 4 O at 2.11 to 2.39 Å, and 3 O atoms have moved 1.9 to 2.5 Å off their sites. At a charge of +2, with one unpaired electron and 82% of the atoms' spin on one Se and two O, it has 3 O at 2.08 to 2.16 Å, and one O atom has moved 2.5 Å off its site. At a charge of +1, it has 3 O at 2.12 to 2.33 Å, and one O atom has moved 2.4 Å off its site. At a charge of −3, it has 4 Se at 2.69 to 3.12 Å, 2 Bi at 3.01 to 3.47 Å and 2 O at 3.10 to 3.18 Å, and 2 O atoms have moved 1.3 to 1.4 Å off their sites.", "Formation energy, not settled: 2.47 eV with the Fermi level in mid-gap (−2.48 eV at the valence-band top and 0.41 eV at the conduction-band bottom), under the conditions of growth that favour the defect most, with a chemical potential, counted from the element at 0 K, of −1.12 eV for Bi, in equilibrium with solid Bi₂O₃ from the Materials Project and solid Bi₂O₂Se from the Materials Project. Under the conditions that favour it least, it costs 0.90 eV more. Where the energy is below zero, the defect would form until it had moved the Fermi level.", "At a charge of +2 the defect can capture an electron from the conduction-band bottom, which frees 2.52 eV. Its luminescence isn't settled, since its levels aren't, so these numbers are only for information. The atoms then move, by 5.2 amu^½ Å in mass-weighted distance, and give 0.77 eV to phonons, so the emission peaks at 1.75 eV. Of that relaxation, 0.29 eV is the correction for the cell's size, mostly for the ions' polarisation beyond it. The motion and its forces are only those within the cell. By the forces that set off that motion, the phonons' mean energy is 62 meV, and so the Huang–Rhys factor is 12. That makes the band 0.52 eV wide at half its height in the cold, and 0.57 eV at 300 K. The two states' parabolas cross 0.99 eV up, which is the classical barrier to capture without light. Any error in HSE06's gap passes into these energies.", "At a charge of 0 and −1 at least one starting structure didn't settle, or rearranged the whole cell, and is left out.", "These further numbers aren't settled. Another state at a charge of 0 isn't counted, since the whole cell rearranged. If it is counted, then by r²SCAN+rVV10's own states, at +3, +2, +1, 0, −1, −2 and −3, (+1/−3) lies 1.02 eV below the conduction-band bottom, the metastable (+1/0) lies 0.97 eV below the conduction-band bottom and the uncounted state at a charge of 0 misses being stable by 0.06 eV.", "The remaining notes are on the crystal's structure and ground state.", "The ground state's band edges weren't searched for again with spin–orbit coupling, so its gap with that may be too wide."]}, "run_times": {"this_property": ["Our DFT code, r²SCAN single point, 2 runs (32 atoms): 33 s (24 k-points) and 1.7 min (96 k-points) on 4 vCPUs (Intel Xeon 6975P-C).", "Our DFT code, r²SCAN single point with band energies, 4 runs (32 atoms): from 38 s (24 k-points, bands at 15 k-points) to 1.9 min (24 k-points, bands at 50 k-points) on 4 vCPUs, summing to 4.9 min.", "Our DFT code, HSE06 single point with band energies (32 atoms, 12 k-points, bands at 3 k-points): 2.4 min on 16 vCPUs (AMD EPYC).", "Our DFT code, r²SCAN DFPT Γ-point phonons, permittivity and Born charges with their ground state (32 atoms, 24 k-points, further k-points of its own for the field's response): 2.2 min on 16 vCPUs (AMD EPYC).", "Our DFT code, r²SCAN DFPT Γ-point phonons with their ground state (32 atoms, 80 k-points): 7.8 min on 16 vCPUs (Intel Xeon).", "pydefect, finite-size charge corrections, 30 runs: 2 to 5 s each on 4 vCPUs (AMD EPYC), summing to 91 s.", "Its runs, timed or not, include those on the perfect crystal, and any on an element, but not those behind its hull of competing phases."]}}